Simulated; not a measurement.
{"material": "amorphous Hf₅₈Si₃₄Ta₈ oxide", "family": "amorphous high-κ oxides", "design": {"base": "Hf", "second": "Si", "second_percent": 34, "third": "Ta", "third_percent": 8, "fourth": null, "fourth_percent": 0, "nitrogen": 0}, "nominal_atomic_percent": {"Hf": 19.08, "O": 67.11, "Si": 11.18, "Ta": 2.63}, "method": "One cell of this glass, which learned potentials quenched from the melt and DFT then relaxed. One cell's values scatter about the glass's. Springs kept the hot anions from pairing. So fast a quench leaves more disorder than a real glass has, and the composition may really crystallise or unmix. VASP then calculated the cells in r²SCAN+rVV10 at one k-point, without spin. A cell counts as relaxed if no force is over 0.15 eV/Å. A learned potential proposes how the ions follow a strain or a field, and directions in which it slides are pinned. That can leave one cell's modulus a fifth too high. The moduli are Voigt's averages, an upper bound. Neighbours are counted within 1.32 times the cation's usual distance to its three nearest anions, and their means are over the cations. The mean bond length averages each kind of bond's median. The formation energy is from the elements' crystals and molecules, whose runs had their own cutoff and k-meshes, with no correction. The electrons' responses are plain r²SCAN's. The spectrum is of independent electrons on a finer mesh, with the empty bands raised by HSE06's shift. Tauc's line is fitted where α is 30,000 to 200,000 per cm, and no gap is given where it ends well below the cells' lowest transitions. The index is at 633 nm, from ε∞ in a finite field, with that spectrum's dispersion.", "check_against_measurements": {"summary": "Against measurements on dense films and bulk glasses of oxides and oxynitrides, this method's mean error, and its root-mean-square error in a change, were: density 1% low and 5% (45 cases); Young's modulus 18% low and 21% (29 cases); index 1% high and 3% (34 cases); dielectric constant κ 3% low and 37% (76 cases); Tauc gap 13% low and 23% (31 cases, and 1 with no value). Over amorphous materials of all sorts, they were 1% high and 2% for 50 bond lengths, and 1% high and 13% for 53 coordination numbers. No formation energy or thermal conductivity was compared.", "properties": {"density": {"bar": "met", "least_change_taken_as_resolved": "12%"}, "Young's modulus": {"bar": "missed, with an error in a change of 21% (23% among films), against a bar of 11% and 64% for predicting no change", "least_change_taken_as_resolved": "26%"}, "refractive index": {"bar": "missed, with an error in a change of 4.1% among films, against a bar of 3.5% and 19% for predicting no change", "least_change_taken_as_resolved": "7%"}, "dielectric constant κ": {"bar": "missed, with an error in a change of 37% (45% among films), against a bar of 15% and 90% for predicting no change", "least_change_taken_as_resolved": "57%"}, "Tauc gap": {"bar": "missed, with an error in a change of 23%, against a bar of 9% and 39% for predicting no change", "least_change_taken_as_resolved": "26%"}, "mean bond length": {"bar": "missed, with an error in a change of 2.7% among films, against a bar of 2% and 22% for predicting no change", "least_change_taken_as_resolved": "4%"}, "mean coordination number": {"bar": "missed, with an error in a change of 13% (15% among films), against a bar of 10% and 69% for predicting no change", "least_change_taken_as_resolved": "17%"}}}, "atoms_in_the_cell": {"Hf": 20, "O": 69, "Si": 12, "Ta": 2}, "density_g_per_cm3": 6.477, "youngs_modulus_gpa": 102.435, "mean_coordination": 5.382, "mean_bond_length_angstrom": 1.971, "formation_energy_ev_per_atom": -3.373, "bulk_modulus_gpa": 79.88, "shear_modulus_gpa": 39.819, "failures": [], "structure_from_the_learned_potential": {"cubic_cell_side_angstrom": 11.152, "positions_angstrom": {"Hf": [[3.563, 4.6, 0.619], [1.294, 7.747, 7.962], [6.6, 6.911, 0.23], [7.675, 1.331, 2.325], [9.107, 7.001, 2.917], [6.022, 4.756, 2.788], [2.892, 8.894, 5.325], [0.757, 6.107, 0.517], [2.38, 8.34, 2.183], [9.255, 4.939, 9.417], [7.908, 9.884, 4.315], [0.643, 5.41, 5.505], [4.731, 1.316, 10.83], [10.951, 8.64, 5.035], [1.462, 4.313, 8.685], [5.626, 7.553, 4.438], [0.619, 9.258, 10.852], [1.57, 0.006, 8.07], [8.7, 4.269, 1.317], [10.641, 1.563, 10.461]], "O": [[7.621, 7.698, 4.18], [4.064, 10.368, 6.047], [8.051, 1.367, 6.971], [3.571, 2.99, 5.116], [5.09, 7.136, 10.021], [7.643, 10.009, 10.759], [6.851, 10.002, 6.17], [10.442, 3.992, 5.08], [3.581, 0.586, 9.256], [1.157, 7.361, 10.124], [2.289, 9.479, 0.614], [4.926, 3.253, 10.056], [10.637, 6.717, 4.324], [3.655, 10.071, 2.502], [4.69, 10.307, 10.916], [6.508, 1.136, 9.938], [1.549, 3.78, 6.644], [10.905, 8.904, 8.921], [3.156, 6.987, 8.042], [6.926, 3.209, 1.891], [5.295, 5.453, 0.972], [10.839, 0.436, 7.452], [1.994, 2.507, 3.047], [0.057, 5.072, 9.974], [1.607, 7.321, 5.833], [0.492, 1.664, 1.019], [5.622, 5.609, 4.465], [5.902, 9.577, 3.698], [3.178, 2.387, 0.663], [10.117, 10.0, 0.582], [0.575, 5.789, 7.613], [0.718, 0.013, 9.948], [8.5, 4.986, 3.547], [1.457, 9.196, 3.916], [5.175, 5.245, 8.309], [8.623, 1.12, 0.509], [3.706, 7.781, 3.792], [2.304, 1.239, 6.731], [1.372, 9.556, 6.718], [7.368, 6.033, 1.941], [7.667, 0.69, 4.125], [2.683, 6.391, 1.265], [9.545, 10.159, 5.643], [8.527, 9.401, 8.13], [7.875, 3.323, 5.37], [7.822, 10.275, 2.127], [9.022, 6.898, 8.986], [4.984, 8.109, 6.213], [0.672, 2.591, 9.199], [5.75, 0.784, 1.51], [3.568, 3.236, 7.867], [1.521, 4.146, 1.019], [9.669, 8.926, 3.482], [8.438, 7.95, 0.984], [9.076, 0.628, 9.306], [5.626, 8.23, 1.387], [2.021, 4.932, 4.173], [10.118, 5.662, 1.511], [8.651, 3.844, 7.897], [9.542, 3.381, 10.87], [3.043, 5.2, 9.847], [5.213, 9.744, 8.352], [4.052, 4.042, 2.682], [2.598, 9.457, 8.982], [10.298, 7.813, 6.822], [9.198, 2.716, 2.947], [7.811, 5.252, 10.765], [0.478, 7.861, 1.494], [6.174, 3.018, 7.512]], "Si": [[2.894, 3.652, 3.787], [4.161, 6.282, 9.043], [8.616, 9.554, 0.863], [2.783, 2.72, 6.501], [9.586, 8.195, 8.236], [7.858, 0.432, 10.368], [9.083, 3.683, 4.316], [5.051, 3.646, 8.471], [1.716, 2.557, 1.454], [7.698, 2.944, 6.942], [4.036, 10.138, 9.413], [5.374, 9.672, 6.723]], "Ta": [[9.109, 11.038, 7.31], [5.333, 10.015, 1.908]]}}, "structure_relaxed_by_dft": {"cubic_cell_side_angstrom": 11.126, "positions_angstrom": {"Hf": [[3.581, 4.585, 0.62], [1.274, 7.721, 7.949], [6.604, 6.892, 0.215], [7.661, 1.325, 2.327], [9.099, 6.98, 2.898], [6.032, 4.753, 2.793], [2.885, 8.869, 5.326], [0.759, 6.082, 0.508], [2.376, 8.314, 2.176], [9.243, 4.915, 9.383], [7.903, 9.855, 4.301], [0.633, 5.4, 5.5], [4.715, 1.314, 10.822], [10.929, 8.62, 5.019], [1.473, 4.294, 8.662], [5.61, 7.552, 4.427], [0.621, 9.232, 10.823], [1.577, 0.009, 8.054], [8.675, 4.257, 1.293], [10.616, 1.547, 10.443]], "O": [[7.601, 7.69, 4.143], [4.042, 10.356, 6.058], [8.034, 1.365, 6.935], [3.591, 3.0, 5.114], [5.068, 7.143, 10.005], [7.615, 9.996, 10.735], [6.836, 9.969, 6.153], [10.409, 3.973, 5.078], [3.569, 0.576, 9.25], [1.15, 7.341, 10.085], [2.313, 9.431, 0.585], [4.911, 3.261, 10.058], [10.611, 6.696, 4.308], [3.634, 10.046, 2.506], [4.691, 10.277, 10.911], [6.482, 1.153, 9.902], [1.548, 3.775, 6.624], [10.858, 8.89, 8.903], [3.138, 6.964, 7.998], [6.908, 3.197, 1.893], [5.295, 5.458, 0.98], [10.826, 0.448, 7.432], [1.994, 2.506, 3.057], [0.066, 5.048, 9.955], [1.589, 7.298, 5.818], [0.487, 1.654, 1.026], [5.606, 5.612, 4.46], [5.883, 9.573, 3.706], [3.171, 2.375, 0.671], [10.094, 10.007, 0.572], [0.55, 5.763, 7.603], [0.721, 0.008, 9.923], [8.473, 4.97, 3.527], [1.452, 9.161, 3.907], [5.17, 5.245, 8.299], [8.594, 1.132, 0.504], [3.695, 7.765, 3.782], [2.313, 1.241, 6.716], [1.363, 9.528, 6.703], [7.378, 6.01, 1.912], [7.674, 0.688, 4.129], [2.68, 6.381, 1.263], [9.535, 10.118, 5.636], [8.48, 9.376, 8.105], [7.826, 3.33, 5.341], [7.798, 10.249, 2.121], [8.986, 6.882, 8.982], [4.956, 8.098, 6.203], [0.686, 2.574, 9.187], [5.734, 0.787, 1.515], [3.549, 3.248, 7.869], [1.529, 4.141, 1.027], [9.652, 8.911, 3.454], [8.431, 7.931, 0.963], [9.053, 0.619, 9.276], [5.634, 8.196, 1.414], [2.02, 4.932, 4.168], [10.1, 5.641, 1.497], [8.632, 3.834, 7.858], [9.52, 3.365, 10.815], [3.036, 5.204, 9.833], [5.207, 9.722, 8.349], [4.059, 4.035, 2.677], [2.586, 9.421, 8.965], [10.269, 7.782, 6.809], [9.185, 2.7, 2.934], [7.79, 5.231, 10.722], [0.469, 7.852, 1.472], [6.148, 3.004, 7.498]], "Si": [[2.904, 3.654, 3.784], [4.142, 6.283, 9.023], [8.598, 9.537, 0.855], [2.787, 2.722, 6.489], [9.542, 8.174, 8.216], [7.829, 0.443, 10.338], [9.056, 3.667, 4.301], [5.039, 3.646, 8.466], [1.709, 2.552, 1.464], [7.666, 2.938, 6.913], [4.025, 10.097, 9.412], [5.36, 9.657, 6.719]], "Ta": [[9.095, 11.017, 7.296], [5.319, 9.989, 1.909]]}}, "run_times": ["melt and quench on the learned potential PET-MAD-S 1.6 (with VASP's single points, to correct its pressure), 6 runs (97 to 104 atoms): 3,607 to 11,008 s each on 4 vCPUs (AMD EPYC, Intel Xeon).", "r²SCAN+rVV10 relaxation in VASP, 6 runs (97 to 104 atoms): 282 to 589 s each on 16 vCPUs (AMD EPYC, Intel Xeon).", "r²SCAN response to a field in VASP, 4 runs (97 to 104 atoms): 1,844 to 4,782 s each on 16 vCPUs (AMD EPYC).", "r²SCAN+rVV10 force constants in VASP, 4 runs (97 to 104 atoms): 622 to 892 s each on 16 vCPUs (AMD EPYC).", "r²SCAN+rVV10 elastic constants in VASP, 6 runs (97 to 104 atoms): 1,134 to 1,559 s each on 16 vCPUs (AMD EPYC).", "HSE06 levels in VASP, 4 runs (97 to 104 atoms): 185 to 827 s each on 16 vCPUs (AMD EPYC).", "r²SCAN optical spectrum in VASP, 4 runs (97 to 104 atoms): 738 to 924 s each on 16 vCPUs (AMD EPYC)."]}